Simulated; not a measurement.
{"material": "amorphous SiO₂/largely crystalline HfO₂ with an oxide layer of Pr, at 10.9×10¹⁴ cations/cm²", "family": "thinner and thicker dipole layers between amorphous silica and largely crystalline hafnia", "design": {"dopant": "Pr", "codopant": null, "share": 50, "cations": 12}, "added_cations_1e14_per_cm2": {"Pr": 10.88}, "method": "Learned potentials made this structure. NEP89 quenched the two films, and PET-MAD relaxed them, and then, with every mass set to 25 u, melted the middle of the stack at 5000 K, held it at 3200 K for 4.5 ps, cooled it to 1400 K in 9 ps and then to 100 K, and relaxed it. r²SCAN in our DFT code at 500 eV (PAW, Γ point, dipole correction) then relaxed it for up to 12 steps, towards 0.12 eV/Å. Atoms tagged 0 stayed where the potentials put them, and those tagged 2 moved as one body. The undoped stacks' and crystalline oxides' values were calculated beforehand in our DFT code, with the same PAW files. A threshold shift is the vacuum step of a blank, which is the same stack with a layer of HfO₂, less this stack's. The learned potential is poor for open 4f shells, so it melted La in place of Pr, and only the DFT relaxation tells the two apart. There Pr is trivalent, with its 4f electrons held in the core, so their levels are left out of the gap. The blank's layer has as many cations as this one. What HSE06 adds to the blank is taken from a blank with eight. No cell was tested for whether bonds still join the silica to the hafnia.", "check_against_measurements": "At this dose the method failed its check. With La, Al and Y, mean shifts from the blank were 0.37 V off, where predicting no shift gives 0.29, though the three came out in the measured order. From the stack with no layer, which wasn't the check's zero, they were 0.20 V off. The measured values were interpolated or scaled from other doses, and the other elements and quantities are unchecked at this one. No measured shift was compared for Pr.", "limits": "There is no silicon channel, gate metal or fixed charge, and the layer was put at the interface by hand. The potentials have no explicit long-range electrostatics. PET-MAD's energies favour large dipoles more than r²SCAN's do, so it probably exaggerates differences between layers. The slab's free faces can set its gap. The melt's height is fixed by an assumed volume for each oxide, which the added thickness mostly repeats.", "note": "This is one small glass. Its step scatters from glass to glass by 0.6 to 1.2 V, depending on the layer, so only the mean of many is a prediction. A state's shares are as our DFT code divides it among the atoms, and another division would give other shares.", "caution": "Some of these results are doubtful; see the notes after them.", "zero_of_the_shifts": "The blank only adds HfO₂ to HfO₂, which should shift nothing, yet its vacuum step lies 0.41 ± 0.05 V from that of the stack with no layer, for an unknown cause. So the zero of these shifts is unsure by about that much, and those from the blank were mostly more negative than the measured ones.", "threshold_shift_of_all_cells_V": {"mean": -0.858, "standard_error": 0.08, "cells": 127, "mean_from_the_stack_with_no_layer": -0.445}, "r2SCAN": {"vacuum_step_hafnia_less_silica_eV": -0.596, "slab_gap_eV": 4.133, "highest_filled_state_shares": {"Si": 0.0, "O": 0.94, "Hf": 0.03, "Pr": 0.02}, "lowest_empty_state_shares": {"Si": 0.02, "O": 0.44, "Hf": 0.08, "Pr": 0.46}, "threshold_shift_V": -0.857, "largest_force_left_eV_per_angstrom": 1.044, "dopants": {"Pr": {"effective_coordination_number": 5.84, "oxygen_bond_angstrom": 2.426, "share_of_its_oxygens_on_Si": 0.45, "share_of_its_oxygens_on_Hf": 0.45}}, "Si_O_Si_bridges": 41, "oxygens_on_one_Si": 14, "O_O_bonds": 0}, "structure_from_the_learned_potentials": {"cell_angstrom": [10.5, 10.5, 31.0], "elements": "Si O Si O O O O O O Si O O Si O O O Si O O O Si O O O Si O O O O O Si O Si Si Si Si Si Si O O O O O Si Si O O O Si O O Si O Si Si O O Si O Si O O O O Si O O O O O Si O O O O Hf O O O O Hf O O Hf O Hf Hf O O O O O Hf O Hf O Hf O Hf Hf Hf O Hf O Hf O Hf O Hf O O Hf O O Hf O Hf O O O O O O Hf Hf Hf Hf O O O O Hf O O O O O O O O O Hf O O O O Pr Pr O Pr Pr O O O O O Pr Pr O Pr O O O O Pr Pr O Pr Pr O Pr O O O", "tags": "110101100111101110000000111110101111000111001001001010011001101110010001122221121222121211112112111212122211222112112211121112211222222211112212111111111111111111111111111111", "positions_angstrom": [[7.601, 2.109, 12.122], [7.156, 0.865, 13.066], [9.562, 9.841, 6.605], [10.26, 7.856, 11.721], [8.583, 8.67, 5.997], [9.006, 2.741, 12.682], [1.944, 1.405, 12.333], [3.155, 3.699, 8.16], [9.185, 4.072, 5.9], [2.554, 6.705, 10.77], [3.007, 0.375, 10.049], [9.985, 10.437, 12.084], [7.909, 7.809, 9.748], [2.905, 9.26, 7.893], [2.953, 8.186, 10.272], [5.757, 3.589, 9.93], [2.388, 9.488, 9.47], [1.441, 1.63, 7.596], [7.373, 2.01, 6.08], [2.531, 6.176, 7.61], [7.741, 3.559, 6.531], [5.068, 5.57, 7.89], [2.299, 7.861, 5.67], [6.284, 1.317, 8.351], [2.568, 1.706, 10.901], [1.644, 2.689, 9.94], [8.706, 9.176, 10.123], [6.427, 3.206, 12.382], [2.649, 9.338, 13.532], [8.574, 0.166, 7.622], [8.417, 5.894, 15.481], [7.752, 3.458, 8.187], [3.127, 7.814, 13.573], [6.855, 2.582, 9.24], [5.105, 3.559, 11.448], [7.133, 0.695, 14.746], [7.122, 0.737, 7.095], [2.515, 6.272, 5.992], [0.587, 4.054, 7.616], [2.674, 7.164, 15.012], [4.627, 4.843, 12.283], [6.818, 7.429, 10.864], [2.121, 0.061, 5.692], [1.067, 1.28, 6.027], [10.131, 6.428, 10.954], [4.037, 5.784, 5.516], [10.129, 0.573, 5.692], [0.801, 9.523, 9.863], [3.575, 5.255, 8.444], [0.416, 9.106, 7.117], [4.012, 2.376, 11.375], [7.108, 8.424, 6.696], [1.097, 6.118, 10.361], [5.492, 5.781, 6.33], [1.964, 9.177, 6.567], [3.719, 10.067, 16.353], [7.943, 5.081, 16.829], [1.657, 3.068, 8.332], [7.347, 8.009, 8.256], [9.599, 4.195, 13.227], [9.025, 6.574, 9.782], [6.373, 9.893, 6.537], [2.601, 6.752, 12.409], [3.536, 5.654, 10.012], [10.088, 9.328, 10.961], [0.985, 2.749, 5.318], [1.237, 5.369, 5.444], [7.675, 1.925, 10.511], [6.233, 7.219, 6.064], [6.572, 4.59, 6.003], [0.334, 4.105, 6.015], [9.892, 6.395, 15.831], [8.425, 4.822, 14.176], [2.427, 8.078, 23.862], [0.664, 3.145, 25.677], [4.176, 6.964, 24.148], [5.922, 5.558, 23.663], [0.688, 6.659, 21.904], [7.346, 4.189, 21.185], [7.68, 0.338, 25.614], [5.846, 0.132, 21.519], [4.172, 3.149, 25.675], [0.671, 0.336, 25.62], [4.17, 1.714, 24.15], [2.492, 9.132, 19.842], [0.676, 6.962, 24.155], [9.413, 5.346, 21.496], [7.668, 3.148, 25.673], [7.519, 2.163, 18.199], [7.214, 6.859, 14.968], [0.322, 2.51, 18.178], [4.084, 1.442, 21.933], [9.419, 4.297, 25.25], [2.679, 6.52, 20.083], [5.9, 5.523, 21.561], [2.415, 0.301, 23.665], [9.437, 0.004, 21.658], [0.697, 1.394, 21.991], [7.816, 2.509, 20.179], [2.418, 4.296, 25.25], [2.406, 0.013, 21.483], [5.92, 2.829, 23.855], [0.847, 7.804, 19.988], [4.169, 5.588, 25.616], [0.666, 1.711, 24.148], [4.183, 8.397, 25.677], [4.196, 8.01, 20.278], [0.673, 4.116, 21.767], [5.921, 4.298, 25.244], [7.676, 8.397, 25.675], [5.927, 8.081, 23.853], [3.261, 5.587, 18.123], [4.23, 4.187, 21.583], [9.419, 5.557, 23.669], [2.414, 5.225, 21.596], [9.454, 3.854, 19.968], [9.429, 9.55, 25.246], [9.43, 8.079, 23.861], [4.325, 2.124, 18.074], [3.02, 2.391, 14.956], [7.738, 9.507, 21.318], [0.681, 8.394, 25.682], [5.856, 6.787, 20.022], [4.055, 2.752, 20.085], [0.655, 2.649, 20.275], [7.672, 1.713, 24.144], [5.929, 9.546, 25.245], [7.744, 6.591, 22.016], [10.276, 9.0, 18.763], [5.924, 0.305, 23.663], [7.667, 5.59, 25.622], [7.676, 6.964, 24.149], [4.173, 0.338, 25.618], [2.417, 2.825, 23.865], [9.425, 0.304, 23.658], [2.413, 5.553, 23.667], [2.38, 1.41, 19.951], [5.884, 1.681, 20.172], [4.177, 6.75, 22.051], [4.152, 9.419, 21.816], [0.67, 5.586, 25.627], [2.428, 9.547, 25.25], [7.71, 1.46, 22.012], [9.418, 2.832, 23.856], [4.014, 7.518, 18.015], [5.569, 9.496, 19.755], [7.763, 8.046, 19.513], [4.09, 0.585, 14.102], [4.485, 5.398, 16.325], [5.638, 0.246, 17.739], [6.447, 6.278, 12.686], [7.52, 9.435, 17.728], [4.757, 4.455, 18.965], [4.764, 7.647, 13.608], [2.044, 4.432, 16.865], [0.797, 0.193, 16.178], [10.292, 4.979, 17.774], [1.782, 8.631, 16.745], [9.639, 6.491, 19.832], [0.245, 1.045, 13.822], [9.456, 1.205, 20.045], [8.654, 0.786, 15.251], [9.666, 5.251, 11.983], [2.252, 3.975, 19.751], [6.024, 3.701, 16.984], [2.255, 1.895, 17.113], [0.449, 3.794, 13.972], [9.361, 0.469, 17.592], [5.282, 7.748, 15.969], [1.326, 6.747, 18.091], [2.663, 4.66, 14.614], [6.225, 9.879, 15.04], [6.145, 1.845, 15.405], [0.557, 9.339, 21.479]]}, "structure_after_r2SCAN": {"cell_angstrom": [10.5, 10.5, 31.0], "elements": "Si O Si O O O O O O Si O O Si O O O Si O O O Si O O O Si O O O O O Si O Si Si Si Si Si Si O O O O O Si Si O O O Si O O Si O Si Si O O Si O Si O O O O Si O O O O O Si O O O O Hf O O O O Hf O O Hf O Hf Hf O O O O O Hf O Hf O Hf O Hf Hf Hf O Hf O Hf O Hf O Hf O O Hf O O Hf O Hf O O O O O O Hf Hf Hf Hf O O O O Hf O O O O O O O O O Hf O O O O Pr Pr O Pr Pr O O O O O Pr Pr O Pr O O O O Pr Pr O Pr Pr O Pr O O O", "tags": "110101100111101110000000111110101111000111001001001010011001101110010001122221121222121211112112111212122211222112112211121112211222222211112212111111111111111111111111111111", "positions_angstrom": [[7.732, 2.209, 11.966], [7.207, 0.961, 12.831], [9.562, 9.841, 6.605], [10.35, 7.989, 11.694], [8.583, 8.67, 5.997], [9.126, 2.85, 12.51], [2.101, 1.224, 12.242], [3.155, 3.699, 8.16], [9.185, 4.072, 5.9], [2.538, 6.674, 10.8], [3.152, 0.335, 9.952], [9.985, 10.59, 12.044], [7.955, 7.876, 9.739], [2.905, 9.26, 7.893], [2.815, 8.142, 10.225], [5.71, 3.582, 9.857], [2.382, 9.499, 9.452], [1.441, 1.63, 7.596], [7.373, 2.01, 6.08], [2.531, 6.176, 7.61], [7.741, 3.559, 6.531], [5.068, 5.57, 7.89], [2.299, 7.861, 5.67], [6.284, 1.317, 8.351], [2.689, 1.628, 10.832], [1.738, 2.646, 9.934], [8.737, 9.252, 10.099], [6.593, 3.367, 12.219], [3.084, 9.335, 13.413], [8.574, 0.166, 7.622], [8.671, 5.974, 15.215], [7.752, 3.458, 8.187], [3.46, 7.804, 13.517], [6.836, 2.594, 9.197], [5.146, 3.532, 11.404], [7.247, 0.813, 14.486], [7.122, 0.737, 7.095], [2.515, 6.272, 5.992], [0.587, 4.054, 7.616], [2.859, 7.192, 14.894], [4.574, 4.728, 12.292], [6.866, 7.45, 10.817], [2.121, 0.061, 5.692], [1.067, 1.28, 6.027], [10.116, 6.537, 11.038], [4.037, 5.784, 5.516], [10.129, 0.573, 5.692], [0.815, 9.695, 9.832], [3.575, 5.255, 8.444], [0.416, 9.106, 7.117], [4.161, 2.256, 11.372], [7.108, 8.424, 6.696], [1.06, 6.014, 10.607], [5.492, 5.781, 6.33], [1.964, 9.177, 6.567], [3.92, 10.522, 16.138], [8.052, 5.606, 16.672], [1.657, 3.068, 8.332], [7.347, 8.009, 8.256], [9.634, 4.272, 13.172], [9.114, 6.67, 9.782], [6.373, 9.893, 6.537], [2.796, 6.758, 12.402], [3.501, 5.63, 10.01], [10.113, 9.464, 10.947], [0.985, 2.749, 5.318], [1.237, 5.369, 5.444], [7.759, 1.975, 10.382], [6.233, 7.219, 6.064], [6.572, 4.59, 6.003], [0.334, 4.105, 6.015], [10.216, 6.216, 15.363], [8.48, 4.61, 14.26], [2.653, 8.102, 23.316], [0.89, 3.169, 25.131], [4.402, 6.988, 23.603], [6.147, 5.582, 23.117], [0.928, 6.713, 21.396], [7.557, 4.244, 20.722], [7.906, 0.362, 25.068], [6.102, 0.175, 21.023], [4.398, 3.173, 25.13], [0.896, 0.36, 25.074], [4.395, 1.738, 23.605], [2.641, 9.234, 19.298], [0.902, 6.986, 23.61], [9.554, 5.377, 20.988], [7.893, 3.172, 25.127], [7.778, 2.169, 17.733], [7.688, 6.987, 14.452], [0.489, 2.631, 17.698], [4.31, 1.507, 21.416], [9.644, 4.321, 24.704], [2.914, 6.605, 19.588], [6.034, 5.542, 20.98], [2.64, 0.325, 23.12], [9.741, -0.075, 21.023], [0.923, 1.44, 21.438], [8.036, 2.571, 19.731], [2.644, 4.32, 24.705], [2.649, 0.102, 20.988], [6.145, 2.853, 23.31], [1.009, 7.914, 19.669], [4.394, 5.612, 25.071], [0.892, 1.735, 23.602], [4.408, 8.421, 25.131], [4.393, 8.112, 19.786], [0.871, 4.184, 21.244], [6.147, 4.322, 24.699], [7.901, 8.421, 25.129], [6.152, 8.105, 23.308], [3.586, 5.7, 17.693], [4.399, 4.222, 21.16], [9.645, 5.581, 23.124], [2.617, 5.287, 21.076], [9.637, 3.939, 19.466], [9.655, 9.574, 24.7], [9.655, 8.103, 23.316], [4.615, 2.428, 17.618], [2.995, 2.505, 14.58], [7.9, 9.554, 20.954], [0.906, 8.418, 25.137], [6.016, 6.893, 19.536], [4.291, 2.832, 19.642], [0.865, 2.73, 19.779], [7.897, 1.737, 23.598], [6.154, 9.57, 24.7], [7.944, 6.642, 21.452], [10.052, 9.357, 19.187], [6.149, 0.329, 23.117], [7.893, 5.614, 25.077], [7.901, 6.988, 23.604], [4.398, 0.362, 25.073], [2.643, 2.849, 23.319], [9.65, 0.328, 23.113], [2.638, 5.577, 23.121], [2.62, 1.513, 19.418], [6.105, 1.737, 19.662], [4.39, 6.799, 21.525], [4.365, 9.483, 21.316], [0.896, 5.61, 25.082], [2.653, 9.571, 24.705], [7.941, 1.498, 21.477], [9.644, 2.856, 23.311], [4.281, 7.669, 17.553], [5.792, 9.592, 19.266], [7.939, 8.079, 19.164], [4.236, 0.754, 13.816], [4.813, 5.438, 15.971], [5.89, 0.46, 17.365], [6.586, 6.133, 12.537], [7.598, 9.242, 17.158], [5.088, 4.64, 18.691], [5.059, 7.523, 13.56], [2.288, 4.625, 16.547], [0.953, 0.258, 15.918], [10.602, 5.148, 17.43], [2.318, 8.839, 16.432], [9.858, 6.555, 19.357], [0.381, 1.287, 13.726], [9.686, 1.348, 19.577], [8.757, 0.9, 15.012], [9.453, 5.476, 12.094], [2.494, 4.066, 19.252], [6.348, 3.852, 16.625], [2.51, 2.045, 16.771], [0.576, 3.899, 13.694], [9.563, 0.524, 17.276], [6.0, 7.88, 15.8], [1.439, 7.082, 17.723], [2.804, 4.796, 14.27], [6.329, 10.01, 14.775], [6.268, 1.986, 15.104], [0.972, 9.368, 21.279]]}, "notes_on_the_results": {"known_limit": "Where our DFT code holds a lanthanide's 4f shell in the core, it uses pslibrary's PAW files with an added f projector. That projector was set by agreement with VASP, so a repeat in VASP isn't wholly independent. "}, "run_times": ["melt and quench of 2 cells with the learned potential PET-MAD, 64 runs (174 atoms): 2,315 to 6,805 s each on 4 vCPUs (AMD EPYC, Intel Xeon).", "r²SCAN relaxation in our DFT code, 128 runs (174 atoms): 188 to 1,014 s each on 16 vCPUs (AMD EPYC, Intel Xeon).", "HSE06 single point in our DFT code, 4 runs (174 atoms): 614 to 946 s each on 16 vCPUs (AMD EPYC, Intel Xeon)."]}